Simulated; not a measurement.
{"formula": "Ag3PtF7", "space_group": "Cm", "property": "infrared spectrum", "method": {"name": "r²SCAN, from the harmonic vibrations at Γ and the Born charges", "program": "dft", "known_error": "In our tests of r²SCAN on 200 measured infrared and Raman lines of 41 crystals, half of the frequencies were within 1.6% and nine in ten within 7%, soft ones worst, but no intensity was compared with a measurement."}, "notes": ["By symmetry, the optical modes are 17A′ + 13A″, seen in both Raman and infrared spectra.", "Only a few kinds of bond are examined in naming a mode's motion, so it may also stretch others.", "The lines are at their harmonic, transverse frequencies. Stability away from Γ wasn't calculated. Intensities are areas, averaged over directions and for a mole of the formula as it's written. A relative one has the largest as 100. Brackets give the direction of the field that is absorbed. Only the main shares of the kinetic energy are given.", "The values leave out spin–orbit coupling.", "The remaining notes are on the crystal's structure and ground state.", "r²SCAN puts Cu's and Ag's filled d levels too high, so such a compound's gap is typically 1 to 2 eV too narrow, and can close."], "caution": "Some of these results are doubtful; see the notes after them.", "values": {"infrared_active_lines": 30, "strongest_line_cm-1": 533, "its_intensity_km_per_mol": 278, "total_intensity_km_per_mol": 1683, "highest_polar_longitudinal_frequency_cm-1": 588, "lines": [{"frequency_cm-1": 35, "symmetry": "A″ (∥ b)", "relative_intensity": 5, "raman_active": true, "kinetic_energy": "Ag 49%, F 48%"}, {"frequency_cm-1": 55, "symmetry": "A′ (⊥ b)", "relative_intensity": 4, "raman_active": true, "kinetic_energy": "Ag 84%"}, {"frequency_cm-1": 59, "symmetry": "A″ (∥ b)", "relative_intensity": 7, "raman_active": true, "kinetic_energy": "Ag 64%, F 31%"}, {"frequency_cm-1": 71, "symmetry": "A′ (⊥ b)", "relative_intensity": 6, "raman_active": true, "kinetic_energy": "Ag 68%, F 25%"}, {"frequency_cm-1": 75, "symmetry": "A″ (∥ b)", "relative_intensity": 0, "raman_active": true, "kinetic_energy": "Ag 77%, F 22%"}, {"frequency_cm-1": 83, "symmetry": "A′ (⊥ b)", "relative_intensity": 15, "raman_active": true, "kinetic_energy": "Ag 61%, F 28%"}, {"frequency_cm-1": 90, "symmetry": "A′ (⊥ b)", "relative_intensity": 18, "raman_active": true, "kinetic_energy": "F 55%, Ag 35%"}, {"frequency_cm-1": 91, "symmetry": "A″ (∥ b)", "relative_intensity": 6, "raman_active": true, "kinetic_energy": "Ag 54%, F 30%, Pt 16%"}, {"frequency_cm-1": 103, "symmetry": "A′ (⊥ b)", "relative_intensity": 1, "raman_active": true, "kinetic_energy": "F 90%", "motion": "turns PtF₆ groups"}, {"frequency_cm-1": 106, "symmetry": "A″ (∥ b)", "relative_intensity": 2, "raman_active": true, "kinetic_energy": "Ag 73%, F 20%"}, {"frequency_cm-1": 110, "symmetry": "A′ (⊥ b)", "relative_intensity": 5, "raman_active": true, "kinetic_energy": "Pt 37%, Ag 34%, F 29%"}, {"frequency_cm-1": 125, "symmetry": "A″ (∥ b)", "relative_intensity": 0, "raman_active": true, "kinetic_energy": "F 79%, Ag 20%", "motion": "turns PtF₆ groups"}, {"frequency_cm-1": 150, "symmetry": "A′ (⊥ b)", "relative_intensity": 2, "raman_active": true, "kinetic_energy": "Ag 92%"}, {"frequency_cm-1": 191, "symmetry": "A′ (⊥ b)", "relative_intensity": 0, "raman_active": true, "kinetic_energy": "F 98%", "motion": "bends PtF₆ groups"}, {"frequency_cm-1": 205, "symmetry": "A″ (∥ b)", "relative_intensity": 1, "raman_active": true, "kinetic_energy": "F 99%", "motion": "bends PtF₆ groups"}, {"frequency_cm-1": 213, "symmetry": "A′ (⊥ b)", "relative_intensity": 1, "raman_active": true, "kinetic_energy": "F 94%", "motion": "bends PtF₆ groups"}, {"frequency_cm-1": 218, "symmetry": "A′ (⊥ b)", "relative_intensity": 1, "raman_active": true, "kinetic_energy": "F 97%", "motion": "bends PtF₆ groups"}, {"frequency_cm-1": 237, "symmetry": "A″ (∥ b)", "relative_intensity": 0, "raman_active": true, "kinetic_energy": "F 93%", "motion": "bends PtF₆ groups"}, {"frequency_cm-1": 248, "symmetry": "A″ (∥ b)", "relative_intensity": 1, "raman_active": true, "kinetic_energy": "F 98%", "motion": "bends PtF₆ groups"}, {"frequency_cm-1": 259, "symmetry": "A′ (⊥ b)", "relative_intensity": 3, "raman_active": true, "kinetic_energy": "F 88%", "motion": "bends PtF₆ groups"}, {"frequency_cm-1": 278, "symmetry": "A′ (⊥ b)", "relative_intensity": 15, "raman_active": true, "kinetic_energy": "F 88%", "motion": "bends PtF₆ groups"}, {"frequency_cm-1": 287, "symmetry": "A″ (∥ b)", "relative_intensity": 37, "raman_active": true, "kinetic_energy": "F 88%", "motion": "bends PtF₆ groups"}, {"frequency_cm-1": 339, "symmetry": "A″ (∥ b)", "relative_intensity": 8, "raman_active": true, "kinetic_energy": "F 91%", "motion": "stretches Ag–F"}, {"frequency_cm-1": 356, "symmetry": "A′ (⊥ b)", "relative_intensity": 56, "raman_active": true, "kinetic_energy": "F 90%", "motion": "stretches Ag–F"}, {"frequency_cm-1": 526, "symmetry": "A′ (⊥ b)", "relative_intensity": 85, "raman_active": true, "kinetic_energy": "F 87%", "motion": "stretches Pt–F antisymmetrically"}, {"frequency_cm-1": 533, "symmetry": "A″ (∥ b)", "relative_intensity": 100, "raman_active": true, "kinetic_energy": "F 87%", "motion": "stretches Pt–F antisymmetrically"}, {"frequency_cm-1": 538, "symmetry": "A′ (⊥ b)", "relative_intensity": 91, "raman_active": true, "kinetic_energy": "F 89%", "motion": "stretches Pt–F"}, {"frequency_cm-1": 554, "symmetry": "A′ (⊥ b)", "relative_intensity": 35, "raman_active": true, "kinetic_energy": "F 95%", "motion": "stretches Pt–F antisymmetrically"}, {"frequency_cm-1": 568, "symmetry": "A′ (⊥ b)", "relative_intensity": 58, "raman_active": true, "kinetic_energy": "F 92%", "motion": "stretches Pt–F"}, {"frequency_cm-1": 572, "symmetry": "A″ (∥ b)", "relative_intensity": 41, "raman_active": true, "kinetic_energy": "F 93%", "motion": "stretches Pt–F antisymmetrically"}]}, "structure": {"cell": {"a": 8.013, "b": 7.73, "c": 5.826, "beta": 118.15}, "sites": [["Ag", "2a", 0, 0, 0], ["Ag", "4b", 0.0078, 0.2309, 0.4014], ["Pt", "2a", 0.5022, 0, 0.9139], ["F", "2a", -0.0004, 0, 0.6179], ["F", "2a", 0.3703, 0, 0.1242], ["F", "2a", 0.6438, 0, 0.7187], ["F", "4b", 0.1605, 0.3144, 0.1427], ["F", "4b", 0.347, 0.1829, 0.6854]], "relaxed_in": "r²SCAN", "starting_structure": "a calculated one from the Alexandria database"}, "ground_state": {"method": "r²SCAN", "program": "dft", "energy_above_hull_meV_per_atom": 22, "magnetic_order": "none"}, "notes_on_the_results": {"notes": ["The second strongest line, at 538 cm⁻¹, is 91% as strong as the strongest, so a small error could make them change places.", "The Born charges, as means over directions and each element's atoms, are 1.34 for Ag, 2.95 for Pt and −0.99 for F. A line's dipole needn't follow from the mean Born charges, since their principal values run from 0.96 to 1.68 for Ag and from −1.92 to −0.42 for F.", "The remaining notes are on the crystal's structure and ground state.", "The crystal's relaxation moved far from the starting structure."]}, "run_times": {"this_property": ["r²SCAN DFPT Γ-point phonons, permittivity and Born charges with their ground state (11 atoms, 100 k-points, further k-points of its own for the field's response): 60 s on 16 vCPUs (AMD EPYC)."]}}